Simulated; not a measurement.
{"formula": "Fe(NH3)2C2O4", "space_group": "C2/c", "property": "lattice thermal conductivity", "of": {"temperature_K": 300}, "method": {"name": "the phonons' Boltzmann equation by relaxation times, with three-phonon and isotope scattering but none by spins, and wave-like tunnelling between branches, on forces from r²SCAN+U+rVV10", "program": "The DFT code and phono3py 4.13, with our own scripts for the force constants", "known_error": "In our tests near 300 K, some in PBEsol, crystals that were too anharmonic for this method or had imaginary modes came out at 0.3 to 4 times the measured value."}, "notes": ["The forces are those of the antiferromagnetic state that was calculated, at 0 K. Heat that the spins carry is left out, and so is their scattering of phonons. That scattering would lower the lattice's part, above all where the spins are disordered. In our test at 300 K, MnF₂, MnO and MnTe, and NiO and Fe₂O₃ with a U, came out at 0.7 to 1.4 times their measured conductivities, but Cr₂O₃ at 3.4 times.", "Hydrogen's zero-point motion is large, and its effect on the force constants is left out. An element's sites are numbered in the order in which the structure lists them.", "Wavevectors q are in the reciprocal axes of the conventional cell.", "The remaining notes are on the crystal's structure and ground state.", "In our tests on oxides, the gap in r²SCAN with a U missed measured ones by 0.5 eV on average, and was about as often too wide as too narrow.", "r²SCAN+U+rVV10 can choose the wrong magnetic order, or give one to a crystal that really has none."], "caution": "Some of these results are doubtful; see the notes after them.", "values": {"conductivity_W_per_m_K": null}, "structure": {"cell": {"a": 13.175, "b": 6.731, "c": 8.809, "beta": 128.27}, "sites": [["Fe", "4e", 0, 0.2615, 0.25], ["C", "8f", 0.0587, 0.056, 0.5881], ["O", "8f", 0.095, 0.2095, 0.5518], ["O", "8f", 0.1094, -0.0134, 0.7527], ["N", "8f", 0.1504, 0.4624, 0.3243], ["H", "8f", 0.129, 0.4208, 0.7349], ["H", "8f", 0.2021, 0.4828, 0.9614], ["H", "8f", 0.2157, 0.3776, 0.327]], "relaxed_in": "r²SCAN+U+rVV10 (U = 2.5 eV on Fe)", "starting_structure": "a measured one from the Crystallography Open Database"}, "ground_state": {"method": "r²SCAN+U+rVV10", "program": "dft", "energy_above_hull_meV_per_atom": 54, "magnetic_order": "antiferromagnetic"}, "notes_on_the_results": {"notes": ["Those differ slightly, which adds to the error of any difference between the runs, and can by itself fail a check.", "The conductivity isn't settled, since the fitted force constants give imaginary phonons, among them one of 14i cm⁻¹ at q = (1/6, 1/6, −1/4) (in the Brillouin zone of C2/c), with 35% of its kinetic energy on O (19% on O2 and 17% on O1), 35% on Fe, 15% on N and 11% on C, so the crystal may be unstable at 0 K in this method, though the error from the fit or the k-points can be as large in a soft mode.", "With the imaginary modes simply left out, phono3py gives 1.0 W/(m K) at 300 K, as a mean over directions, with principal values from 0.80 to 1.2. That is by relaxation times and tunnelling, and without four-phonon scattering. It may be far off, and counts as no value. In our test in DFT, five real crystals with modes of up to 110i cm⁻¹ came out at 0.3 to 1.9 times their measured conductivities.", "In its harmonic spectrum, by frozen waves, a mode at Γ or on the zone's boundary is too soft, beside the calculation's noise, to be sure of its frequency or that it's real."]}, "run_times": {"this_property": ["Drawing of randomly displaced supercells: 3 s on 4 vCPUs (AMD EPYC).", "r²SCAN+U+rVV10 single point, 66 runs (spin-polarised): from 26 s (90 atoms, 4 k-points) to 5.0 min (150 atoms, 2×2×2 k-mesh) on 16 vCPUs (AMD EPYC), summing to 1.7 h.", "r²SCAN+U+rVV10 single point, 5 runs (spin-polarised): from 5.5 min (90 atoms, 4 k-points) to 32 min (150 atoms, 2 k-points) on 16 vCPUs (AMD EPYC), summing to 1.7 h.", "r²SCAN+U+rVV10 single point, 3 runs (150 atoms, 4 k-points, spin-polarised): 13 to 30 min each on 32 vCPUs (AMD EPYC), summing to 66 min.", "r²SCAN+U+rVV10 single point, with its SCF unconverged, 3 runs (150 atoms, 4 k-points, spin-polarised): 14 to 17 min each on 16 vCPUs (AMD EPYC), summing to 45 min.", "PBEsol+U single point, 2 runs (30 atoms, 36 k-points, spin-polarised): 24 to 36 s each on 4 vCPUs (AMD EPYC).", "PBEsol+U search for the lowest filling of the orbitals (30 atoms, 12 k-points, spin-polarised, light settings): 2.3 min on 4 vCPUs (AMD EPYC).", "PBEsol+U relaxation, 2 runs (30 atoms, spin-polarised): 32 s (144 k-points, 2 steps) and 35 s (36 k-points, 11 steps) on 16 vCPUs (AMD EPYC).", "PBEsol+U single point with band energies, 2 runs (30 atoms, 144 k-points, spin-polarised): 31 s (bands at 39 k-points) and 35 s (bands at 77 k-points) on 16 vCPUs (AMD EPYC).", "PBEsol+U DFPT permittivity and Born charges with their ground state (30 atoms, 45 k-points, 96-point k-mesh for the field's response in a reduced basis, spin-polarised): 3.8 min on 16 vCPUs (AMD EPYC).", "phono3py, harmonic phonons, after a fit of force constants to given forces (30 atoms, 210 q-points): 6.8 min on 16 vCPUs (AMD EPYC).", "phono3py, phonon Boltzmann transport by relaxation times with three-phonon scattering, after a fit of force constants to given forces (30 atoms, 210 q-points): 12 min on 16 vCPUs (AMD EPYC).", "Together these used 109 vCPU-hours."]}}